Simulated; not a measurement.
{"formula": "Y6Zn23", "space_group": "Fm-3m", "property": "Bader charges", "method": {"name": "r²SCAN, with Bader's analysis of the density", "program": "our DFT code", "known_error": "In our tests on over 100 crystals, our DFT code's and VASP's mean charges of an element differed by 0.01 e in the median, and by about 0.3 e at most, in perchlorates, where our DFT code's match a calculation with all the electrons."}, "notes": ["Sites are numbered by element in the order of the structure's list, and are given only where an element's atoms differ by 0.05 e or more.", "A Bader charge is not an oxidation state: in a salt it's usually smaller, and in an alloy it also counts how the atoms share the space.", "Our own script averages the atoms' charges, and gives any maximum of the density on a bond between two like atoms of a non-metal or metalloid to those atoms.", "Electrons between the atoms, as in an electride, count as an atom's unless the density has a maximum there."], "values": {"mean_charges_e": {"Y": 1.5, "Zn": -0.37}, "charges_of_unlike_sites_e": {"Zn1": -0.07, "Zn2": -0.4, "Zn3": -0.26, "Zn4": -0.5}, "mean_basin_volumes_Å3": {"Y": 17.4, "Zn": 16.8}, "electrons_outside_the_atoms_per_formula_unit": 0.43}, "structure": {"cell": {"a": 12.565}, "sites": [["Y", "24e", 0.2915, 0, 0], ["Zn", "4a", 0, 0, 0], ["Zn", "24d", 0, 0.25, 0.25], ["Zn", "32f", 0.1239, 0.1239, 0.1239], ["Zn", "32f", 0.3277, 0.3277, 0.3277]], "relaxed_in": "r²SCAN", "starting_structure": "a calculated one from the Materials Project"}, "ground_state": {"method": "r²SCAN", "program": "our DFT code", "energy_above_hull_meV_per_atom": 19, "magnetic_order": "none"}, "notes_on_the_results": {"notes": ["The density has maxima away from the nuclei, whose 0.43 electrons per formula unit belong to no atom."]}, "run_times": {"this_property": ["Our DFT code, r²SCAN single point with Bader charges (29 atoms, 6×6×6 k-mesh): 21 s on 16 vCPUs (AMD EPYC)."]}}